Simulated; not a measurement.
{"formula": "La2O3", "space_group": "Ia-3", "property": "elastic stiffness", "method": {"name": "r²SCAN, from the stresses under strains of about 1% with the atoms relaxed, at 0 K", "program": "dft", "known_error": "In our tests of r²SCAN on semiconductors and insulators without moments, the bulk modulus was typically 6% from the measured one (167 crystals), and the shear modulus 4%, mostly too high (57)."}, "notes": ["The constants are the independent ones, in Voigt's notation.", "The first three moduli are a polycrystal's, as Hill's means of Reuss's and Voigt's bounds, and they give the sound speeds and the Debye temperature. The hydrostatic bulk modulus is a single crystal's, in the limit of zero pressure. The minimum conductivity is Cahill's estimate of what vibrations alone would carry in the same solid fully disordered, at high temperature, and isn't the crystal's.", "An elastically stable crystal can still have unstable vibrations.", "The remaining notes are on the crystal's structure and ground state.", "The gap in r²SCAN is typically 20 to 30% too narrow, by our tests."], "values": {"bulk_modulus_GPa": 119, "shear_modulus_GPa": 42.6, "young_modulus_GPa": 114, "poisson_ratio": 0.34, "elastically_stable": true, "elastic_constants_GPa": {"C11": 164, "C12": 95.7, "C44": 49.3}, "density_g_per_cm3": 5.87, "hydrostatic_bulk_modulus_GPa": 119, "bulk_modulus_bounds_GPa": [119, 119], "shear_modulus_bounds_GPa": [41.8, 43.3], "universal_anisotropy_index": 0.17, "bulk_over_shear_modulus": 2.79, "young_moduli_along_x_y_z_GPa": [93.6, 93.6, 93.6], "linear_compressibilities_along_x_y_z_per_TPa": [2.81, 2.81, 2.81], "longitudinal_sound_speed_km_per_s": 5.46, "transverse_sound_speed_km_per_s": 2.69, "mean_sound_speed_km_per_s": 3.02, "debye_temperature_K": 341, "minimum_lattice_thermal_conductivity_W_per_m_K": 0.87}, "measured": ["Measured on La2O3 (P-3m1): Debye temperature 433 K.", "Measured on La2O3 (P-3m1): bulk modulus 102 GPa (powder, high-pressure X-ray diffraction).", "Measured: density 5.898 g/cm³ (cubic)."], "structure": {"cell": {"a": 11.38}, "sites": [["La", "8a", 0, 0, 0], ["La", "24d", 0.2789, 0, 0.25], ["O", "48e", 0.102, 0.1392, 0.6285]], "relaxed_in": "r²SCAN", "starting_structure": "a calculated one from the Materials Project"}, "ground_state": {"method": "r²SCAN", "program": "dft", "energy_above_hull_meV_per_atom": 0, "magnetic_order": "none"}, "run_times": {"this_property": ["r²SCAN relaxation in a fixed cell for the elastic constants, 3 runs (40 atoms, 3×3×3 k-mesh): from 17 s (3 steps) to 2.5 min (5 steps) on 16 vCPUs, summing to 3.6 min."]}}